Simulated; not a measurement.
{"material": "amorphous SiO₂/largely crystalline HfO₂ with an oxide layer of 75% P and 25% Sr", "family": "dipole layers between amorphous silica and largely crystalline hafnia", "design": {"dopant": "Sr", "codopant": "P", "share": 75}, "added_cations_1e14_per_cm2": {"P": 5.44, "Sr": 1.81}, "method": "Learned potentials made this structure. NEP89 quenched the two films, and PET-MAD relaxed them, and then, with every mass set to 25 u, melted the middle of the stack at 5000 K, held it at 3200 K for 4.5 ps, cooled it to 1400 K in 9 ps and then to 100 K, and relaxed it. r²SCAN at 500 eV (PAW, Γ point, dipole correction) then relaxed it for up to 12 steps, towards 0.12 eV/Å. Atoms tagged 0 stayed where the potentials put them, and those tagged 2 moved as one body. The undoped stacks' and crystalline oxides' values were calculated beforehand in the DFT code, with the same PAW files. A threshold shift is the vacuum step of a blank, which is the same stack with a layer of HfO₂, less this stack's. In trials with P alone, no chain of bonds joined the silica to the hafnia in 3 of 16 cells. The shift of such a cell is that of two separate faces with the oxide between them, and not of a bonded gate stack.", "check_against_measurements": "This method missed its check: for six elements, differences between mean shifts were 0.32 V off, where 0.25 was allowed and predicting no change gives 0.44. That supports a large change's direction, and not its size. The other quantities are unchecked. No measured shift was compared for P. Measured with Sr alone, in other stacks: the most negative of five caps of unknown dose (Kirsch et al., Applied Physics Letters, 2008), whose shifts were 0.25 to 0.6 V in size (Sivasubramani et al., VLSI Symposium 2007).", "limits": "There is no silicon channel, gate metal or fixed charge, and the layer was put at the interface by hand. The potentials have no explicit long-range electrostatics. PET-MAD's energies favour large dipoles more than r²SCAN's do, so it probably exaggerates differences between layers. The slab's free faces can set its gap. The melt's height is fixed by an assumed volume for each oxide, which the added thickness mostly repeats.", "note": "This is one small glass. Its step scatters from glass to glass by 0.6 to 1.2 V, depending on the layer, so only the mean of many is a prediction. A state's shares are as the DFT code divides it among the atoms, and another division would give other shares.", "zero_of_the_shifts": "The blank only adds HfO₂ to HfO₂, which should shift nothing, yet its vacuum step lies 0.26 ± 0.05 V from that of the stack with no layer, for an unknown cause. So the zero of these shifts is unsure by about that much, and those from the blank were mostly more negative than the measured ones.", "threshold_shift_of_all_cells_V": {"mean": -0.526, "standard_error": 0.096, "cells": 126, "mean_from_the_stack_with_no_layer": -0.262}, "r2SCAN": {"vacuum_step_hafnia_less_silica_eV": -1.471, "slab_gap_eV": 4.287, "highest_filled_state_shares": {"O": 0.94, "Si": 0.02, "Hf": 0.01, "P": 0.02, "Sr": 0.01}, "lowest_empty_state_shares": {"O": 0.4, "Si": 0.0, "Hf": 0.6, "P": 0.0, "Sr": 0.0}, "threshold_shift_V": -0.137, "largest_force_left_eV_per_angstrom": 0.109, "dopants": {"P": {"effective_coordination_number": 3.93, "oxygen_bond_angstrom": 1.534, "share_of_its_oxygens_on_Si": 0.17, "share_of_its_oxygens_on_Hf": 0.57}, "Sr": {"effective_coordination_number": 3.9, "oxygen_bond_angstrom": 2.484, "share_of_its_oxygens_on_Si": 0.22, "share_of_its_oxygens_on_Hf": 0.33}}, "Si_O_Si_bridges": 45, "oxygens_on_one_Si": 6, "O_O_bonds": 0}, "structure_from_the_learned_potentials": {"cell_angstrom": [10.5, 10.5, 30.0], "elements": "O O O Si O Si O Si O O O Si Si O Si O Si O O Si O O O Si Si O O O Si Si O Si O Si O Si O Si O Si O O Si O Si O O O O Si O O O O O O O O O O Si O Si O Si O O O O O Si O Hf Hf O Hf O O O O O O Hf O Hf Hf O Hf O Hf O O O O O Hf Hf Hf O O Hf O Hf O O O O Hf Hf O O O Hf O O O Hf O O Hf O O O Hf O O O O O O Hf O Hf O O O Hf O O Hf O O Hf O O O P P P O P O O O O O O O O P O O P O Sr O Sr O O", "tags": "1110100110100011111010010000001110010101011001001011010100111100100011102221121221221211112211121112121211212121221211222122212121112122121212211111111111111111111111111", "positions_angstrom": [[2.466, 5.578, 9.866], [4.112, 1.534, 11.803], [4.579, 0.101, 9.767], [3.048, 6.274, 8.486], [5.689, 5.858, 9.838], [3.704, 4.766, 6.02], [3.866, 1.414, 7.531], [4.59, 0.07, 11.38], [0.648, 9.23, 12.189], [5.513, 8.206, 5.406], [7.267, 0.898, 14.09], [8.765, 9.824, 6.338], [5.03, 0.634, 8.348], [2.208, 0.648, 5.582], [2.085, 9.192, 11.399], [6.087, 10.1, 11.813], [5.657, 7.244, 9.032], [8.456, 8.63, 11.67], [8.446, 1.582, 9.866], [8.962, 6.721, 6.53], [6.323, 7.635, 12.637], [8.94, 5.704, 7.809], [10.147, 10.12, 5.494], [1.548, 6.255, 11.057], [7.987, 1.631, 8.325], [7.657, 6.452, 5.559], [0.04, 3.918, 8.966], [5.44, 9.821, 7.456], [5.764, 9.775, 5.849], [8.961, 4.293, 8.606], [3.493, 9.597, 12.089], [6.832, 8.678, 11.523], [0.644, 1.486, 8.969], [3.611, 1.467, 5.93], [2.461, 5.691, 5.417], [6.016, 6.138, 13.135], [8.666, 0.412, 7.528], [8.977, 1.881, 11.345], [1.766, 6.825, 7.664], [0.795, 10.388, 9.068], [6.324, 6.992, 7.603], [7.85, 4.335, 9.846], [3.768, 2.975, 11.185], [6.371, 1.542, 8.398], [6.106, 6.777, 5.998], [9.311, 0.498, 12.063], [8.414, 3.063, 7.676], [5.112, 5.533, 5.594], [2.009, 10.151, 10.1], [1.471, 6.856, 6.055], [6.41, 8.303, 9.99], [10.029, 9.676, 9.821], [4.819, 0.511, 5.254], [10.496, 6.125, 11.147], [8.879, 8.308, 6.934], [5.176, 3.542, 10.581], [3.632, 4.993, 7.641], [3.628, 3.132, 5.608], [2.262, 7.69, 10.953], [10.374, 2.72, 11.243], [9.744, 9.587, 11.428], [0.697, 9.463, 15.578], [1.202, 9.896, 6.0], [1.726, 8.403, 5.521], [6.413, 4.637, 10.573], [1.096, 9.805, 7.605], [4.09, 7.516, 8.684], [7.354, 10.024, 5.522], [3.33, 3.752, 12.553], [2.399, 2.936, 10.279], [0.807, 2.813, 9.885], [10.402, 6.494, 5.788], [4.172, 9.459, 24.312], [9.429, 9.454, 24.324], [5.319, 0.706, 24.746], [8.147, 9.366, 20.54], [9.945, 2.156, 19.743], [0.393, 2.454, 22.928], [1.962, 5.768, 12.665], [5.644, 5.958, 22.927], [5.315, 4.208, 24.741], [6.882, 7.68, 21.072], [4.168, 5.955, 24.312], [8.175, 2.454, 22.741], [5.861, 7.698, 18.985], [1.51, 0.706, 23.21], [1.734, 4.229, 21.122], [0.526, 7.905, 19.324], [1.993, 2.48, 19.138], [8.005, 5.904, 20.612], [0.396, 9.455, 22.929], [8.17, 5.957, 22.741], [1.722, 0.611, 21.069], [9.377, 4.481, 20.335], [1.47, 6.024, 19.266], [1.505, 7.704, 23.206], [8.356, 1.32, 15.786], [3.502, 2.494, 20.438], [9.923, 9.807, 19.723], [2.879, 0.71, 24.685], [0.788, 0.718, 19.227], [0.072, 7.7, 24.739], [2.973, 5.94, 20.63], [5.314, 7.706, 24.743], [7.001, 6.042, 18.862], [7.45, 0.736, 21.041], [8.133, 0.706, 24.703], [6.643, 5.66, 16.637], [4.169, 2.455, 24.314], [4.288, 0.628, 20.597], [2.918, 5.952, 22.723], [2.271, 0.913, 15.203], [1.506, 4.204, 23.207], [2.924, 9.466, 22.724], [7.081, 2.761, 18.899], [5.65, 9.459, 22.933], [8.143, 2.598, 20.591], [6.981, 4.189, 21.177], [2.875, 4.207, 24.68], [9.427, 2.451, 24.324], [0.39, 5.953, 22.924], [1.951, 9.44, 19.027], [8.13, 7.706, 24.697], [6.76, 4.206, 23.223], [0.072, 4.203, 24.742], [5.656, 2.825, 13.6], [2.922, 2.453, 22.723], [8.812, 9.854, 16.343], [2.876, 7.708, 24.675], [0.745, 0.839, 17.216], [3.143, 9.541, 20.667], [4.16, 4.404, 20.29], [9.424, 5.952, 24.323], [9.352, 7.424, 20.303], [8.129, 4.205, 24.697], [8.179, 9.463, 22.742], [0.586, 4.001, 19.44], [0.076, 0.703, 24.744], [1.725, 7.808, 21.116], [6.764, 0.707, 23.227], [4.132, 7.693, 20.063], [5.649, 2.456, 22.933], [6.759, 7.707, 23.224], [4.632, 2.231, 18.479], [7.952, 3.111, 14.618], [6.503, 5.87, 14.627], [9.841, 8.726, 16.09], [7.075, 2.366, 13.614], [9.728, 4.244, 16.445], [8.59, 5.299, 16.647], [5.973, 2.582, 17.87], [6.793, 5.139, 12.093], [9.128, 2.862, 16.838], [10.245, 1.182, 14.965], [5.572, 7.235, 17.103], [6.956, 9.288, 18.985], [3.136, 4.823, 14.764], [6.444, 1.581, 16.793], [0.277, 4.503, 17.542], [3.194, 5.097, 13.314], [7.748, 2.564, 12.18], [5.735, 3.923, 17.056], [0.918, 0.548, 15.71], [4.4, 5.985, 12.899], [9.563, 5.905, 13.407], [10.337, 4.39, 15.088], [3.97, 2.568, 15.338], [9.444, 7.745, 15.041], [10.261, 8.075, 17.43]]}, "structure_after_r2SCAN": {"cell_angstrom": [10.5, 10.5, 30.0], "elements": "O O O Si O Si O Si O O O Si Si O Si O Si O O Si O O O Si Si O O O Si Si O Si O Si O Si O Si O Si O O Si O Si O O O O Si O O O O O O O O O O Si O Si O Si O O O O O Si O Hf Hf O Hf O O O O O O Hf O Hf Hf O Hf O Hf O O O O O Hf Hf Hf O O Hf O Hf O O O O Hf Hf O O O Hf O O O Hf O O Hf O O O Hf O O O O O O Hf O Hf O O O Hf O O Hf O O Hf O O O P P P O P O O O O O O O O P O O P O Sr O Sr O O", "tags": "1110100110100011111010010000001110010101011001001011010100111100100011102221121221221211112211121112121211212121221211222122212121112122121212211111111111111111111111111", "positions_angstrom": [[2.509, 5.63, 9.898], [4.278, 1.655, 11.798], [4.583, 0.138, 9.78], [3.048, 6.274, 8.486], [5.754, 5.976, 9.898], [3.704, 4.766, 6.02], [3.866, 1.414, 7.531], [4.662, 0.167, 11.394], [0.707, 9.246, 12.157], [5.513, 8.206, 5.406], [7.57, 1.089, 14.154], [8.765, 9.824, 6.338], [5.03, 0.634, 8.348], [2.208, 0.648, 5.582], [2.182, 9.221, 11.433], [6.167, 10.186, 11.787], [5.667, 7.31, 9.022], [8.5, 8.68, 11.615], [8.493, 1.588, 9.848], [8.962, 6.721, 6.53], [6.335, 7.703, 12.497], [8.94, 5.704, 7.809], [10.147, 10.12, 5.494], [1.693, 6.309, 11.159], [7.987, 1.631, 8.325], [7.657, 6.452, 5.559], [0.04, 3.918, 8.966], [5.44, 9.821, 7.456], [5.764, 9.775, 5.849], [8.961, 4.293, 8.606], [3.534, 9.765, 12.134], [6.881, 8.764, 11.434], [0.762, 1.504, 8.994], [3.611, 1.467, 5.93], [2.461, 5.691, 5.417], [6.157, 6.238, 13.116], [8.666, 0.412, 7.528], [9.032, 1.906, 11.319], [1.766, 6.825, 7.664], [0.858, 10.4, 9.069], [6.324, 6.992, 7.603], [7.873, 4.366, 9.843], [3.855, 3.059, 11.163], [6.371, 1.542, 8.398], [6.106, 6.777, 5.998], [9.385, 0.534, 12.054], [8.414, 3.063, 7.676], [5.112, 5.533, 5.594], [2.077, 10.057, 10.057], [1.471, 6.856, 6.055], [6.442, 8.432, 9.896], [10.07, 9.728, 9.806], [4.819, 0.511, 5.254], [10.635, 6.263, 11.22], [8.879, 8.308, 6.934], [5.224, 3.619, 10.478], [3.632, 4.993, 7.641], [3.628, 3.132, 5.608], [2.502, 7.7, 11.147], [10.42, 2.752, 11.235], [9.805, 9.622, 11.408], [1.166, 9.752, 15.385], [1.202, 9.896, 6.0], [1.726, 8.403, 5.521], [6.451, 4.704, 10.562], [1.096, 9.805, 7.605], [4.09, 7.516, 8.684], [7.354, 10.024, 5.522], [3.551, 3.871, 12.53], [2.447, 3.002, 10.317], [0.862, 2.851, 9.89], [10.402, 6.494, 5.788], [4.914, 9.986, 24.113], [10.171, 9.981, 24.125], [6.061, 1.233, 24.547], [8.861, 9.889, 20.34], [10.652, 2.67, 19.541], [1.134, 2.981, 22.728], [2.102, 5.78, 12.746], [6.386, 6.485, 22.728], [6.057, 4.736, 24.542], [7.593, 8.202, 20.872], [4.91, 6.483, 24.112], [8.917, 2.981, 22.542], [6.57, 8.217, 18.808], [2.252, 1.233, 23.01], [2.441, 4.718, 20.915], [1.227, 8.41, 19.15], [2.67, 2.989, 18.875], [8.731, 6.429, 20.418], [1.137, 9.983, 22.73], [8.912, 6.485, 22.541], [2.444, 1.172, 20.843], [10.087, 5.006, 20.107], [2.174, 6.515, 19.045], [2.246, 8.232, 23.006], [8.851, 1.609, 15.668], [4.131, 2.987, 20.269], [10.63, 10.32, 19.508], [3.62, 1.238, 24.485], [1.477, 1.229, 18.986], [0.814, 8.228, 24.54], [3.682, 6.438, 20.422], [6.056, 8.234, 24.543], [7.727, 6.567, 18.661], [8.186, 1.253, 20.857], [8.875, 1.234, 24.503], [7.228, 6.097, 16.527], [4.911, 2.983, 24.115], [4.988, 1.14, 20.43], [3.66, 6.48, 22.523], [2.74, 1.137, 14.85], [2.248, 4.731, 23.008], [3.665, 9.994, 22.525], [7.689, 3.23, 18.796], [6.392, 9.986, 22.733], [8.868, 3.124, 20.403], [7.716, 4.728, 20.987], [3.617, 4.734, 24.481], [10.168, 2.979, 24.124], [1.132, 6.48, 22.724], [2.649, 9.949, 18.833], [8.871, 8.234, 24.498], [7.502, 4.734, 23.024], [0.814, 4.73, 24.542], [5.903, 2.981, 13.768], [3.664, 2.981, 22.524], [9.35, 10.186, 16.283], [3.618, 8.235, 24.475], [1.379, 1.206, 16.961], [3.852, 10.056, 20.466], [4.848, 4.89, 20.114], [10.166, 6.479, 24.124], [10.081, 7.959, 20.175], [8.87, 4.732, 24.498], [8.92, 9.991, 22.542], [1.287, 4.522, 19.207], [0.818, 1.23, 24.545], [2.441, 8.315, 20.915], [7.506, 1.234, 23.027], [4.84, 8.2, 19.893], [6.391, 2.983, 22.734], [7.501, 8.234, 23.025], [5.224, 2.699, 18.338], [8.347, 3.329, 14.427], [6.91, 6.13, 14.527], [10.343, 9.04, 15.981], [7.314, 2.527, 13.624], [10.268, 4.519, 16.246], [9.142, 5.598, 16.398], [6.591, 3.032, 17.77], [6.823, 5.159, 12.092], [9.661, 3.163, 16.69], [10.704, 1.463, 14.77], [6.168, 7.697, 16.97], [7.678, 9.795, 18.784], [3.256, 4.766, 14.831], [7.023, 1.972, 16.752], [0.839, 4.848, 17.305], [3.334, 5.121, 13.4], [7.779, 2.595, 12.108], [6.36, 4.364, 16.964], [1.416, 0.837, 15.453], [4.532, 6.079, 13.132], [9.671, 6.08, 13.427], [10.82, 4.576, 14.866], [4.342, 2.729, 15.593], [9.842, 8.041, 15.0], [10.851, 8.425, 17.305]]}, "run_times": ["melt and quench of 2 cells with the learned potential PET-MAD, 64 runs (169 atoms): 3,320 to 8,867 s each on 4 vCPUs (AMD EPYC).", "r²SCAN relaxation, 127 runs (169 atoms): 142 to 1,340 s each on 16 vCPUs (AMD EPYC, Intel Xeon).", "HSE06 single point, 4 runs (169 atoms): 420 to 1,516 s each on 16 vCPUs (AMD EPYC, Intel Xeon)."]}